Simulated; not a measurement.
{"formula": "BiSbTe3", "space_group": "P2/m", "property": "a dopant's or impurity's charge states, levels and formation energy", "of": {"defect": "Al on Bi's site"}, "series": ["Guests on Bi's site in BiSbTe3 (P2/m)", "Al on Bi's site in different crystals"], "results": {"r²SCAN+rVV10": {"method": {"name": "r²SCAN+rVV10 supercell at one k-point, searched from several starting structures in PBEsol, corrected for its size, and set against HSE06's band edges, with the energies of the states that are stable or nearly so from a larger supercell of 100 atoms at four k-points", "program": "VASP 6.6.1 for the supercells and the alignment of the band edges, and our DFT code for the host's permittivities, gap in HSE06 and competing phases, with our own scripts for the search, the relaxations and the size correction", "known_error": "As it's run here, against 16 measured levels of s and p elements on a site (12 in Si or Ge), this method was 0.09 eV off on average, or 7% of the gap (34% at worst), where guessing mid-gap is 31% off. That passed our mark. It gave no value for 2 more. For impurities of all sorts it missed our pass mark in Ge, since it lacked over a fifth of the levels and it often mistook the change from one guest to another: 29 levels were 24% of the gap off on average, and mostly too high. The tests of the method as it's run here weren't blind: the calculation, and our rules for which values count, were refined after results on those cases had been seen, though nothing was fitted to them. Formation energies were checked only for 8 interstitial 3d metals in Si, and were 0.43 eV (16%) from measured ones on average, and mostly too low.", "formation_energies": "They are VASP's, all lowered by 0.01 eV, which is our DFT code's difference from it on single points at a charge of 0, each with its own elements. That is because VASP's PAW files here are lighter."}, "values": {"host_band_gap_in_HSE06_eV": 0.6, "stable_charges": [0], "further_charges_may_be_stable": true, "transition_levels": [], "formation_energy_with_fermi_level_at_valence_band_top_eV": {"0": 0.39}, "formation_energy_with_fermi_level_in_mid_gap_eV": 0.39, "growth_for_these_energies": {"favours_the_defect": "most", "chemical_potentials_from_elements_at_0_K_eV": {"Al": -1.28, "Bi": -0.63}, "in_equilibrium_with": ["solid Bi₂Te₃ from the Materials Project", "solid Al₂Te₃ from the Materials Project"]}}, "bader_charges": {"method": "Bader's partition of r²SCAN+rVV10's density in our DFT code, on VASP's structures and spins, in units of e. They are usually much smaller than formal charges.", "by_the_cell's_charge": {"0": {"guest": 1.86, "atom_that_it_replaces": 0.77, "nearest_neighbours": [{"element": "Te", "count": 6, "mean_charge": -0.68, "in_the_perfect_crystal": -0.5}]}}}, "second_code": {"method": "Our DFT code repeated the stable states in r²SCAN+rVV10 as single points on VASP's structures and spins, with its own PAW files and its own energies of the elements. It then searched each for a lower electronic state, with the spin free and the atoms held. The structures, the band edges, any change in a larger supercell and any hydrogen-like estimate are taken from the first calculation, so those aren't checked.", "formation_energy_from_the_elements_in_mid_gap": {"VASP_eV": -0.24, "dft_eV": -0.25, "difference_as_percent": -5.4}, "search_by_charge": {"0": "It found no state more than 0.05 eV lower."}}}, "HSE06": {"method": {"name": "HSE06 supercell at one k-point, with the atoms relaxed from where r²SCAN+rVV10 left them after a search in PBEsol, and corrected for its size, with r²SCAN+rVV10's changes of energy in a larger supercell of 100 atoms at four k-points", "program": "Our DFT code, after the semilocal runs in VASP 6.6.1, with our own scripts for the search, the relaxations and the size correction", "known_error": "As it's run here, against 18 measured levels of s and p elements on a site (13 in Si or Ge), this method was 0.08 eV off on average, or 9% of the gap (36% at worst), and mostly too high, where guessing mid-gap is 32% off. That passed our mark. For impurities of all sorts it missed our pass mark in Ge, since it lacked over a fifth of the levels and it often mistook the change from one guest to another: 30 levels were 24% of the gap off on average, and mostly too high. The tests of the method as it's run here weren't blind: the calculation, and our rules for which values count, were refined after results on those cases had been seen, though nothing was fitted to them."}, "values": {"host_band_gap_eV": 0.63, "stable_charges": [0], "further_charges_may_be_stable": true, "transition_levels": []}}, "DD-RSH-CAM": {"method": {"name": "DD-RSH-CAM supercell at one k-point, with the atoms relaxed from where r²SCAN+rVV10 left them after a search in PBEsol, and corrected for its size, with r²SCAN+rVV10's changes of energy in a larger supercell of 100 atoms at four k-points", "program": "Our DFT code, after the semilocal runs in VASP 6.6.1, with our own scripts for the search, the relaxations and the size correction", "known_error": "As it's run here, against 16 measured levels of s and p elements on a site (13 in Si or Ge), this method was 0.10 eV off on average, or 10% of the gap (42% at worst), and mostly too high, where guessing mid-gap is 31% off. That passed our mark. It gave no value for 2 more. For impurities of all sorts it missed our pass mark in Ge, since it lacked over a fifth of the levels and it often mistook the change from one guest to another: 30 levels were 23% of the gap off on average, and mostly too high. The tests of the method as it's run here weren't blind: the calculation, and our rules for which values count, were refined after results on those cases had been seen, though nothing was fitted to them."}, "values": {"host_band_gap_eV": 0.47, "stable_charges": [0], "further_charges_may_be_stable": true, "transition_levels": []}}}, "agreement": "The functionals r²SCAN+rVV10, HSE06 and DD-RSH-CAM agree that this defect stays neutral, with no donor or acceptor level. Further charges may be stable in each. These results aren't independent: the hybrids start from r²SCAN+rVV10's structures and spins, or from each other's, and try no other charge, and r²SCAN+rVV10 takes HSE06's band edges.", "formation_energy_from_the_elements_in_mid_gap": {"about": "The guest comes from its element at 0 K, and any atom that it replaces returns to its own, so no compound limits their chemical potentials. The Fermi level is in the middle of HSE06's gap, and each method has its own lowest charge there. The elements have r²SCAN's structures and magnetic orders in each method, but for weak moments and moves worth under 0.05 eV, and any change that r²SCAN found in a larger supercell is added in each. Unless it's noted otherwise, the r²SCAN and rev-vdW-DF2 values are VASP's, shifted by our DFT code's difference from it on single points in r²SCAN. The HSE06 value comes from the same code and supercells as its levels, with no dispersion forces. The rev-vdW-DF2 value comes from single points in VASP on r²SCAN's structures and spins, at each charge within 0.5 eV of the lowest in r²SCAN. HSE06's and rev-vdW-DF2's formation energies haven't been checked against measurements.", "r²SCAN+rVV10": {"program": "VASP, shifted towards our DFT code", "charge": 0, "energy_eV": -0.25}, "HSE06": {"program": "our DFT code", "charge": 0, "energy_eV": -0.42, "by_charge_with_fermi_level_at_valence_band_top_eV": {"0": -0.42}}, "rev-vdW-DF2": {"program": "VASP, shifted towards our DFT code", "charge": 0, "energy_eV": -0.25}, "agreement": {"on_the_sign": "they agree", "spread_eV": 0.17, "spread_as_percent_of_the_mean_size": 55}}, "explaining_quantities": {"about": "These are for the first supercell, and the charges that came out stable, except those whose energy is only an estimate. Each functional relaxes from the last one's structure, and stops once it's predicted to gain under 8 meV more (16 in r²SCAN, after its first step), so distances may be a few hundredths of an Å off its own minimum, or still the last one's. One k-point can split bonds that should be equal, by as much as 6% for a soft centre in a narrow gap, and so a splitting of that size doesn't show a real distortion. A guest's move off its site may be false too. Orbitals are Kohn–Sham ones at the supercell's one k-point, which misses the band edges, and count from that functional's own valence-band top with no correction for the cell's charge, so they aren't transition levels. The nearest atoms needn't all be bonded.", "host_band_edges_on_r²SCAN+rVV10's_structure_with_the_mean_potentials_aligned": {"r²SCAN+rVV10": {"valence_band_top_eV": 0.0, "conduction_band_bottom_eV": 0.44}, "HSE06": {"valence_band_top_eV": -0.16, "conduction_band_bottom_eV": 0.44}}, "host_static_permittivity_in_r²SCAN_principal_values": [27.1, 157.0, 159.9], "r²SCAN+rVV10": {"moments_and_shares": "within VASP's atomic spheres", "nearest_atoms_of_the_replaced_atom_Å": {"Te": [3.05, 3.06, 3.09, 3.22, 3.22, 3.24]}, "by_charge": {"0": {"nearest_atoms_Å": {"Te": [2.8, 2.81, 2.82, 2.9, 2.9, 2.99]}, "guest_off_its_site_Å": 0.2, "largest_move_of_a_host_atom_Å": 0.38, "the_cell's_moment_μB": 0, "highest_filled_orbital": {"eV": -0.27, "percent_on_the_guest": 0}, "lowest_empty_orbital": {"eV": 0.66, "percent_on_the_guest": 2}}}}, "HSE06": {"moments_and_shares": "Hirshfeld's and Voronoi's, in our DFT code", "nearest_atoms_of_the_replaced_atom_Å": {"Te": [3.04, 3.06, 3.08, 3.21, 3.21, 3.23]}, "by_charge": {"0": {"nearest_atoms_Å": {"Te": [2.78, 2.79, 2.81, 2.87, 2.88, 2.97]}, "guest_off_its_site_Å": 0.21, "largest_move_of_a_host_atom_Å": 0.4, "the_cell's_moment_μB": 0, "highest_filled_orbital": {"eV": -0.26, "percent_on_the_guest": 1}, "lowest_empty_orbital": {"eV": 0.93, "percent_on_the_guest": 1}}}}, "DD-RSH-CAM": {"moments_and_shares": "Hirshfeld's and Voronoi's, in our DFT code", "nearest_atoms_of_the_replaced_atom_Å": {"Te": [3.05, 3.06, 3.09, 3.22, 3.22, 3.24]}, "by_charge": {"0": {"nearest_atoms_Å": {"Te": [2.79, 2.79, 2.8, 2.89, 2.89, 2.98]}, "guest_off_its_site_Å": 0.21, "largest_move_of_a_host_atom_Å": 0.41, "the_cell's_moment_μB": 0, "highest_filled_orbital": {"eV": -0.29, "percent_on_the_guest": 1}, "lowest_empty_orbital": {"eV": 0.75, "percent_on_the_guest": 1}}}}}, "structure": {"host": {"relaxed_in": "r²SCAN+rVV10", "relaxed_by": "our DFT code", "cell": {"a": 7.526, "b": 4.339, "c": 10.692, "beta": 103.61}, "sites": [["Bi", "2m", 0.3967, 0, 0.1951], ["Sb", "2n", 0.1013, 0.5, 0.8084], ["Te", "1a", 0, 0, 0], ["Te", "1e", 0.5, 0.5, 0], ["Te", "2m", 0.2064, 0, 0.646], ["Te", "2n", 0.2771, 0.5, 0.3604]], "starting_structure": "an ordered model of a disordered alloy, made by putting other elements into a structure from the Materials Project or the Crystallography Open Database and relaxing it with the learned potential PET-OMat"}, "defect_in_r²SCAN+rVV10": {"supercell_vectors_Å": [[-7.526, 8.678, 0.004], [5.016, 4.339, 10.388], [2.51, 8.678, -10.393]], "the_16_nearest_atoms_from_the_guest_by_charge_Å": {"0": [["Te", -1.17, -1.92, 1.67], ["Te", -1.17, 1.93, 1.68], ["Te", 2.3, -0.02, 1.64], ["Te", 1.14, 2.02, -1.74], ["Te", 1.14, -2.02, -1.75], ["Te", -2.4, 0.0, -1.79], ["Sb", -3.71, 2.15, 0.12], ["Sb", -3.73, -2.12, 0.14], ["Sb", 3.71, -2.17, 0.14], ["Bi", 0.0, -4.29, 0.19], ["Sb", 3.72, 2.16, 0.14], ["Bi", -0.04, 4.32, 0.18], ["Sb", -1.29, -2.19, -3.85], ["Bi", 2.49, -0.01, -3.88], ["Sb", -1.3, 2.17, -3.87], ["Te", -4.94, -0.01, 1.84]]}}}, "notes": {"on all the methods": ["Charges from 0 to −2 were calculated, in a supercell of 50 atoms whose images lie 11.5 Å apart. There, at one mean-value k-point, away from Γ, VASP relaxed 24 defect structures with PBEsol, and then, with r²SCAN+rVV10, the best at each charge that the defect held. A relaxation stops, often at its first step in the second functional, once it is predicted to gain under 4 meV more in the first or 8 meV in the second (16 after its first step), and that gain is counted. One that runs out of steps may have up to 50 meV left. The size correction (after Kumagai and Oba) uses a static permittivity of 27 to 160 by axis. Across a direct gap of only 0.47 eV that permittivity may be too large, and so the correction too small. It may also be unconverged. Of the structures in PBEsol, 4 began from random distortions, at a charge of 0. Where PBEsol left other forms near the best there, the lowest few were relaxed in r²SCAN+rVV10 too. That stage found no clearly lower state that is counted.", "No run was made at a positive charge, since the search stops where PBEsol shows no level of the defect's own for more holes, so such a state isn't ruled out.", "Only the nearest neighbours are listed, so longer bonds may be left out.", "Every value leaves out spin–orbit coupling, which in r²SCAN+rVV10 narrows the host's gap by 0.35 eV (78%).", "The host was relaxed with its symmetry kept. On a coarser k-mesh that both codes took, VASP's gap with the supercell's PAW files differs from our DFT code's in HSE06 by −0.069 eV (−11.4%), and in DD-RSH-CAM by −0.055 eV (−11.9%). The conduction-band bottom is set by our DFT code's gap, so depths below it from VASP's cells would change by as much against VASP's own.", "DD-RSH-CAM's share of exact exchange comes from the electronic permittivity in r²SCAN, and wasn't made self-consistent. Fitted to the screening in the random-phase approximation on r²SCAN's bands, its inverse range is 1.17 Å⁻¹.", "Spin–orbit coupling closes the host's gap in r²SCAN, or nearly does, and may invert its bands, so that gap's change may understate how far the edges move.", "The search can still miss a lower structure. In 91 settled defects of a random sample, twelve further random starting structures at each charge that they held lowered the least energy at some Fermi level by over 0.1 eV in 11, in r²SCAN's first supercell. The median of those falls was 0.4 eV (17% of the gap), and the largest 1.9 eV. Counting unstable charges too, 27 of 424 states fell by over 0.1 eV. This record's values include no such further random structures.", "To scale any error here, 0.1 eV is 17% of this crystal's gap in HSE06. The tests and other runs of ours that the methods' notes cite mostly used earlier builds of the programs."], "on r²SCAN+rVV10": ["Aligned by the mean electrostatic potential, HSE06's valence-band top lies 0.16 eV below r²SCAN+rVV10's, and its conduction-band bottom 0.01 eV above r²SCAN+rVV10's, whose gap is 0.44 eV with the supercell's settings. Unless it is said below, a deep level stays put while those edges move, so its depth changes by that edge's shift.", "With r²SCAN+rVV10, VASP also relaxed the states that are stable or nearly so in a larger supercell, of 100 atoms whose images lie 15.1 Å apart, and corrected them likewise. That changed their energies by +0.02 eV at 0. In that cell they and the perfect crystal were last relaxed with four k-points in place of one, which by itself changed their energies by up to 0.02 eV. The results include those changes, while the structures are the first cell's. Any other charge takes the change of the nearest one that was repeated. Counting from the valence-band top, the first cell alone gave no level in the gap.", "The defect is neutral at every Fermi level, with no level in the gap.", "At a charge of 0, it has 6 Te at 2.80 to 2.99 Å, where Bi had 6 Te at 3.06 to 3.23 Å.", "These energies put the crystal 2 meV per atom above its competing phases of other formulas, which is within the functional's error, so it is taken as level with them, which narrows the chemical potentials' range or fixes them.", "The chemical potentials rest on energies at 0 K in r²SCAN+rVV10, by our DFT code, of the elements, the host and any competing phases, each relaxed within its symmetry and searched for lower magnetic states in small cells. Those phases were picked from lists of known and predicted crystals by earlier calculations and learned potentials' estimates, so one may have been missed. Unmeasured cells that seem to be only the host with a little of the guest weren't counted.", "The formation energy depends only on the difference between the two chemical potentials, and other pairs may give the same."], "on HSE06": ["Our DFT code then relaxed the perfect cell and one of the defect's structures in HSE06, on the same lattice but without dispersion forces. The perfect cell's atoms moved by up to 0.05 Å, which gained 0.05 eV, and the defect's structures were given the same moves beforehand. The valence-band top and the gap of 0.63 eV are HSE06's by our DFT code for the crystal's own cell, whose atoms were relaxed likewise, but on a k-mesh and with its symmetry kept. That widened the gap by 0.03 eV.", "At each structure's end our DFT code searched for a lower electronic state, with the net spin free. The atoms were held in that search, so it can miss a state that is lower only once they have moved. For the states that count it found none more than 0.03 eV lower.", "With r²SCAN+rVV10, VASP also relaxed the states that are stable or nearly so in a larger supercell, of 100 atoms whose images lie 15.1 Å apart, and corrected them likewise. That changed their energies by +0.02 eV at 0. In that cell they and the perfect crystal were last relaxed with four k-points in place of one, which by itself changed their energies by up to 0.02 eV. HSE06 wasn't run in that cell, and its energies at those charges are given the same changes. Any other charge takes the change of the nearest one that was repeated.", "The defect is neutral at every Fermi level, with no level found in the gap. No positive state was found to be stable in the gap. No negative state was found to be stable in the gap.", "Counting from the valence-band top, the study from r²SCAN+rVV10's energies, in HSE06's gap of 0.60 eV on r²SCAN's structure, has no level in the gap.", "At a charge of 0, it has 6 Te at 2.78 to 2.97 Å, where Bi had 6 Te at 3.06 to 3.22 Å.", "The defect's own relaxation in HSE06 gained 0.02 eV at 0."], "on DD-RSH-CAM": ["Our DFT code then relaxed the perfect cell and one of the defect's structures in DD-RSH-CAM, on the same lattice but without dispersion forces. The perfect cell's atoms moved by up to 0.02 Å, which gained 0.00 eV, and the defect's structures were given the same moves beforehand. The valence-band top and the gap of 0.47 eV are DD-RSH-CAM's by our DFT code for the crystal's own cell, whose atoms were relaxed likewise, but on a k-mesh and with its symmetry kept. That widened the gap by 0.01 eV. DD-RSH-CAM's share of exact exchange falls from 100% at short range to 3% at long range, which is the inverse of the crystal's electronic permittivity, and is half way between at 0.4 Å.", "At each structure's end our DFT code searched for a lower electronic state, with the net spin free. The atoms were held in that search, so it can miss a state that is lower only once they have moved. For the states that count it found none more than 0.03 eV lower.", "With r²SCAN+rVV10, VASP also relaxed the states that are stable or nearly so in a larger supercell, of 100 atoms whose images lie 15.1 Å apart, and corrected them likewise. That changed their energies by +0.02 eV at 0. In that cell they and the perfect crystal were last relaxed with four k-points in place of one, which by itself changed their energies by up to 0.02 eV. DD-RSH-CAM wasn't run in that cell, and its energies at those charges are given the same changes. Any other charge takes the change of the nearest one that was repeated.", "The defect is neutral at every Fermi level, with no level found in the gap. No positive state was found to be stable in the gap. No negative state was found to be stable in the gap.", "Counting from the valence-band top, the study from r²SCAN+rVV10's energies, in HSE06's gap of 0.6 eV, has no level in the gap.", "At a charge of 0, it has 6 Te at 2.79 to 2.98 Å, where Bi had 6 Te at 3.06 to 3.23 Å.", "The defect's own relaxation in DD-RSH-CAM gained 0.01 eV at 0."]}, "run_times": ["HSE06 single point, with a search for lower states, in our DFT code (50 atoms): 265 s on 8 vCPUs (AMD EPYC).", "HSE06 relaxation, with a search for lower states, in our DFT code, 2 runs (50 atoms): 181 to 323 s each on 8 vCPUs (AMD EPYC).", "HSE06 band edges of the host in our DFT code (10 atoms): 12 s on 16 vCPUs (AMD EPYC).", "HSE06 relaxation of the host's own cell in our DFT code (10 atoms): 47 s on 8 vCPUs (AMD EPYC).", "HSE06 band edges of the host in our DFT code (10 atoms): 24 s on 8 vCPUs (AMD EPYC).", "DD-RSH-CAM single point, with a search for lower states, in our DFT code (50 atoms): 837 s on 8 vCPUs (Intel Xeon).", "DD-RSH-CAM relaxation, with a search for lower states, in our DFT code, 2 runs (50 atoms): 168 to 880 s each on 8 vCPUs (AMD EPYC, Intel Xeon).", "DD-RSH-CAM band edges of the host in our DFT code (10 atoms): 14 s on 16 vCPUs (AMD EPYC).", "DD-RSH-CAM relaxation of the host's own cell in our DFT code (10 atoms): 58 s on 8 vCPUs (AMD EPYC).", "DD-RSH-CAM band edges of the host in our DFT code (10 atoms): 74 s on 8 vCPUs (Intel Xeon).", "HSE06 single point of a reference in our DFT code, 2 runs (1 to 2 atoms): 11 to 16 s each on 8 vCPUs (AMD EPYC).", "r²SCAN+rVV10 single point, with a search for lower states, in our DFT code, 2 runs (50 atoms): 62 to 91 s each on 8 vCPUs (Intel Xeon).", "r²SCAN+rVV10 single point of a reference in our DFT code, 2 runs (1 to 2 atoms): 3 to 6 s each on 8 vCPUs (AMD EPYC, Intel Xeon)."]}